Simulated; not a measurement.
{"formula": "TaCrMn", "space_group": "Imma", "property": "electric field gradients and quadrupole couplings", "method": {"name": "r²SCAN", "program": "dft", "known_error": "In our tests on 74 crystals, none a known magnet or with a U, 83 quadrupole couplings lay typically 10% from the measured ones, but small ones can be far off, and in four salts with nearly degenerate d orbitals Fe's Mössbauer splittings were mostly 1.6 to 3 times too large."}, "notes": ["The gradients are for atoms at rest. Vzz is the tensor's principal value of largest size. A coupling is the size of eQVzz/h, for the isotope's tabulated quadrupole moment Q (Stone, IAEA, INDC(NDS)-0833, 2021).", "Spin–orbit coupling is left out, which can move the gradients at and beside Ta. In our tests it moved some heavy elements' by next to nothing, and Bi's in Bi₂Se₃ by over half.", "The gradients are those of the magnetic state, whose order, uneven filling of the orbitals or slight distortion can give a site a gradient or an asymmetry that the structure's symmetry forbids. Where it makes a site's atoms differ, the largest is given. An NQR line leaves out the hyperfine field of that order, which would split it.", "The remaining notes are on the crystal's structure and ground state.", "r²SCAN puts the magnetic metals Cr, Fe and Co too low in energy beside many of their compounds, so one that has been made can seem unstable, most of all where that element is among its competing phases.", "r²SCAN can give a metal moments that are too large, or that the real one lacks, and can choose the wrong order."], "caution": "Some of these results are doubtful; see the notes after them.", "values": {"sites": {"Ta": {"Vzz_1e21_V_per_m2": -3.27, "asymmetry": 0.1, "isotope": "181Ta", "quadrupole_coupling_size_MHz": 251, "highest_NQR_line_MHz": 53.7}, "Cr": {"Vzz_1e21_V_per_m2": -1.28, "asymmetry": 0.64, "isotope": "53Cr", "quadrupole_coupling_size_MHz": 4.63, "highest_NQR_line_MHz": 2.47}, "Mn": {"Vzz_1e21_V_per_m2": 1.91, "asymmetry": 0.89, "Vzz_axis": "at 57° to its shortest bond (to Cr)", "isotope": "55Mn", "quadrupole_coupling_size_MHz": 15.2, "highest_NQR_line_MHz": 4.11}}}, "structure": {"cell": {"a": 4.811, "b": 4.978, "c": 6.856}, "sites": [["Ta", "4e", 0, 0.25, 0.6246], ["Cr", "4c", 0.25, 0.25, 0.25], ["Mn", "4a", 0, 0, 0]], "relaxed_in": "r²SCAN", "starting_structure": "a calculated one from the Alexandria database"}, "ground_state": {"method": "r²SCAN", "program": "dft", "energy_above_hull_meV_per_atom": 90, "magnetic_order": "antiferromagnetic"}, "notes_on_the_results": {"notes": ["By Löwdin's projections, Mn's d orbitals hold 5.80 electrons, and dxy + dx²−y² − (dxz + dyz)/2 − dz² is +0.05, with z along the axis of Vzz. These counts move charge from anions to cations, so they compare only between sites with like neighbours, and to about 0.03 electron. A positive imbalance makes Vzz more positive, but uneven p orbitals, which aren't counted, often outweigh it.", "At Ta and Cr, a coarser mesh of k-points may change the gradient by up to a quarter, or by 0.04 × 10²¹ V/m² where it is small.", "Where the asymmetry is near 1, Vzz's sign and axis say little.", "The remaining notes are on the crystal's structure and ground state.", "In its magnetic order, a distortion strains the crystal by up to 0.2%, which is averaged out in the structure that is given."]}, "run_times": {"this_property": ["r²SCAN single point with electric field gradients, 2 runs (12 atoms, spin-polarised): 36 s (500 k-points) and 77 s (1,183 k-points) on 16 vCPUs (AMD EPYC).", "r²SCAN single point (12 atoms, 576 k-points, spin-polarised): 52 s on 16 vCPUs (AMD EPYC).", "Together these used 44 vCPU-minutes."]}}